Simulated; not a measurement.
{"formula": "Ti4Rh5Cu", "space_group": "P4/mmm", "property": "relaxed structure and formation energy", "method": {"name": "r²SCAN", "program": "dft", "known_error": "On alloys and other crystals with few anions or none in our tests, it missed measured formation enthalpies by 0.05 eV per atom and volumes by 1.5% on average. Its competing phases and elements may have used any of our builds. Put on one zero, their energies agreed within 0.13 meV per atom in nine of ten, but about one magnetic run in fifty ended in another state."}, "notes": ["A learned potential took the relaxation's first steps, and DFT finished it. No distortion of lower symmetry was looked for, except any that an order of spins or orbitals brings, so the crystal may be unstable against one.", "The hull is built from a list of measured and predicted phases of these elements, in the same method. Most of those were relaxed by a learned potential and then loosely by DFT, which in a few left the potential's cell as it was.", "In our tests the cohesive energies of 22 transition metals missed by 0.4 eV per atom on average, and a compound carries its elements' errors in proportion.", "The states at the Fermi level are averaged over about 0.1 eV.", "A label such as Ti1 counts that element's sites, in the structure's order.", "The formation energy is relative to ω-Ti (lower in r²SCAN than its usual form), fcc Rh and fcc Cu.", "Our list of phases has no other structure of this formula, so none was compared."], "caution": "Some of these results are doubtful; see the notes after them.", "structure": {"cell": {"a": 3.127, "c": 14.641}, "sites": [["Ti", "2g", 0, 0, 0.1033], ["Ti", "2g", 0, 0, 0.3148], ["Rh", "1c", 0.5, 0.5, 0], ["Rh", "2h", 0.5, 0.5, 0.2037], ["Rh", "2h", 0.5, 0.5, 0.4019], ["Cu", "1b", 0, 0, 0.5]], "relaxed_in": "r²SCAN", "before_relaxation": {"source": "a calculated one from the Alexandria database", "space_group": "P4/mmm", "cell": {"a": 3.159, "c": 14.715}, "sites": [["Ti", "2g", 0, 0, 0.1029], ["Ti", "2g", 0, 0, 0.3137], ["Rh", "1c", 0.5, 0.5, 0], ["Rh", "2h", 0.5, 0.5, 0.2036], ["Rh", "2h", 0.5, 0.5, 0.4013], ["Cu", "1b", 0, 0, 0.5]]}}, "values": {"formation_energy_eV_per_atom": -0.733, "energy_above_hull_meV_per_atom": 32, "cohesive_energy_eV_per_atom": 5.72, "band_gap_eV": 0.0, "states_at_fermi_level_per_eV_per_atom": 0.69, "unenhanced_sommerfeld_coefficient_mJ_per_K2_per_mol_of_atoms": 1.62, "density_g_per_cm3": 8.92, "volume_Å3_per_atom": 14.32, "magnetic_order": "none", "dimensions_of_bonding": 3, "is_polar": false, "nearest_neighbours_Å": {"Ti–Rh": 2.55, "Rh–Cu": 2.64}, "neighbours": {"Ti1": "8 Rh (4 at 2.66 and 4 at 2.68 Å) and 6 Ti (1 at 3.02, 1 at 3.10 and 4 at 3.13 Å)", "Ti2": "8 Rh (4 at 2.55 and 4 at 2.74 Å), 1 Cu at 2.71 Å and 5 Ti (1 at 3.10 and 4 at 3.13 Å)", "Rh1": "8 Ti at 2.68 Å and 6 Rh (2 at 2.98 and 4 at 3.13 Å)", "Rh2": "8 Ti (4 at 2.66 and 4 at 2.74 Å) and 6 Rh (1 at 2.90, 1 at 2.98 and 4 at 3.13 Å)", "Rh3": "4 Ti at 2.55 Å, 4 Cu at 2.64 Å and 6 Rh (1 at 2.87, 1 at 2.90 and 4 at 3.13 Å)", "Cu": "8 Rh at 2.64 Å, 2 Ti at 2.71 Å and 4 Cu at 3.13 Å"}, "lowest_mixture_of_other_formulas": [{"formula": "Ti3Rh4Cu", "space_group": "R-3m", "share_of_atoms": 0.8, "formation_energy_eV_per_atom": -0.753, "structure_is_by_analogy": true}, {"formula": "TiRh", "space_group": "Cmcm", "share_of_atoms": 0.2, "formation_energy_eV_per_atom": -0.814, "structure_is_by_analogy": true}], "energy_above_that_mixture_meV_per_atom": 32}, "notes_on_the_results": {"notes": ["In a separate calculation of its elastic constants at 0 K, a strain lowered the structure's energy, so it came out mechanically unstable. These values are for it undistorted.", "No lower state came from starting with parallel or opposed spins."]}, "run_times": {"relaxation_and_ground_state": ["The learned potential PET-MAD, first guess at the structure, which DFT may not use (10 atoms): 12 s on 4 vCPUs (AMD EPYC).", "r²SCAN single point, 7 runs (10 atoms): from 12 s (64 k-points, spin-polarised) to 28 s (256 k-points, spin-polarised, light settings) on 4 vCPUs, summing to 2.2 min.", "r²SCAN single point, 4 runs (20 atoms, 128 k-points, spin-polarised, light settings): 12 to 19 s each on 16 vCPUs (AMD EPYC), summing to 60 s.", "r²SCAN relaxation, 2 runs (10 atoms): 11 s (288 k-points, 6 steps) and 12 s (676 k-points, 4 steps) on 16 vCPUs (AMD EPYC).", "r²SCAN single point with band energies (10 atoms, 324 k-points, bands at 162 k-points): 11 s on 16 vCPUs (AMD EPYC).", "Together these used 35 vCPU-minutes."]}}